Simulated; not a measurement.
{"formula": "PdCr2O6", "space_group": "Pnnm", "property": "magnetocrystalline anisotropy and orbital moments", "method": {"name": "r²SCAN with spin–orbit coupling, in the projected form, by second variation, without the spins' canting", "program": "dft", "known_error": "Our tests hardly cover such a crystal, and so don't give its error. r²SCAN has no unique form for spins that can tilt. On 60 random magnets with small cells, in the DFT code but with older PAW data and coarser k-meshes, the spin–orbit part in its multicollinear form, which we trust less, differed from the projected form's by a median of 21%, and had the other sign for 6."}, "notes": ["In the calculated order, spins are opposed in all of the Cr–Cr pairs at 3.05 Å and in none at 3.54 Å. The real crystal's pattern can be another.", "The anisotropy is for 0 K, and includes the dipolar energy. We haven't tested the orbital moments against measurements.", "An element's sites are numbered as they come in the structure.", "The remaining notes are on the crystal's structure and ground state.", "r²SCAN+U can choose the wrong magnetic order, or give one to a crystal that really has none."], "caution": "Some of these results are doubtful; see the notes after them.", "values": {"anisotropy_constant_MJ_per_m3": 0.29, "anisotropy_energy_meV_per_magnetic_atom": 0.084, "easy_axis": "b", "hard_axis": "a", "direction_is_clear_of_the_known_error": null, "orbital_moments_μB": {"spins along b": {"Cr": -0.027}, "spins along c": {"Cr": -0.025}}}, "structure": {"cell": {"a": 4.496, "b": 5.086, "c": 8.097}, "sites": [["Pd", "2a", 0, 0, 0], ["Cr", "4f", 0, 0.5, 0.1884], ["O", "4g", 0.1988, 0.3447, 0], ["O", "8h", 0.2382, 0.8257, 0.1751]], "relaxed_in": "r²SCAN+U (U = 1 eV on Cr)", "starting_structure": "a calculated one from the Alexandria database"}, "ground_state": {"method": "r²SCAN+U", "program": "dft", "energy_above_hull_meV_per_atom": 54, "magnetic_order": "antiferromagnetic"}, "notes_on_the_results": {"notes": ["These values may be far off, even in sign, since it is an insulator whose Cr has 2 of one spin's d orbitals, and none of the other's, over 80% full.", "Spin–orbit coupling is added to the collinear state by second variation. In r²SCAN the spin moments within atomic spheres are Cr ±1.68, O2 ±0.09 μB. This calculation leaves out the U, so its moments and gap differ from the ground state's. Without spin–orbit coupling, and on a rough k-mesh, the gap is about 0.6 eV.", "The easiest direction comes out as b. Spins along c cost 0.084 meV per magnetic atom more, and along a, the hardest, 0.127. The barrier between the first two is K = 0.290 MJ/m³, to within about 0.008 from the k-points and their smearing. In our tests on insulators semilocal functionals have missed by as much as this K, so which direction is easiest is in some doubt.", "In meV per magnetic atom, the energy along c less that along b is made of +0.053 from spin–orbit coupling in second variation and +0.031 from the dipolar fields between the atoms (without a sample's shape). Half the change in each element's spin–orbit energy is Pd +0.046, Cr +0.004, O +0.000. That splits what two elements cause together equally between them, and would add up to the first part if second order were exact.", "Orbital moments are means over a site's atoms, projected on orthogonalised (Löwdin) atomic orbitals, in second variation, and positive where parallel to the atom's spin.", "The dipolar part is summed over the spin density of the run without spin–orbit coupling. It leaves out each atom's field on itself, taking an atom to be all the points that lie nearest to it.", "In its projected form, r²SCAN sees the spin density only along the direction that is being tested, so a tilt of the spins away from that direction has no exchange field. Symmetry lets the spins cant when they lie along some of these directions. The projected form leaves out the energy of that canting, which can exceed the whole anisotropy, and reverse its sign. Second variation in the multicollinear form, which includes canting but can also give an ion a false anisotropy, above all one of spin ½, would make the whole energy along c less that along b +0.070 meV per magnetic atom, in place of +0.084.", "The finest k-mesh has 576 points, with a smearing of 0.05 eV. The directions are compared by their free energies at that smearing. The PAW data and the cutoff, of 594 eV, are the defaults of the DFT code.", "The remaining notes are on the crystal's structure and ground state.", "In our tests on oxides of tetravalent or pentavalent Cr, so narrow a gap in r²SCAN with a U was typically a quarter of HSE06's. So it may be several times too narrow, though the only one that we could set against measurement was too wide."]}, "run_times": {"this_property": ["r²SCAN single point (18 atoms, 72 k-points, spin-polarised): 86 s on 4 vCPUs (Intel Xeon).", "NumPy and SciPy, dipolar sum over the spin density: 32 s on 4 vCPUs (Intel Xeon).", "r²SCAN single point with force-theorem magnetic anisotropy, continued from the converged state, 2 runs (18 atoms, 72 k-points, 576-point k-mesh for the non-self-consistent bands, spin-polarised): 10 to 12 min each on 4 vCPUs (Intel Xeon).", "Together these used 95 vCPU-minutes."]}}